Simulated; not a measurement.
{"formula": "P2S3", "space_group": "Pmn2_1", "property": "one free layer's structure and bands, and the energy to peel it off the crystal", "method": {"name": "r²SCAN+rVV10, with HSE06 for the gap that is marked so", "program": "dft", "known_error": "In our tests its exfoliation energies lay within the wide scatter of measurements for three crystals and 35% under the one measurement for a fourth, the gaps of 11 monolayers were on average a fifth narrower than tunnelling spectra give on a substrate (which itself narrows them), and the ionisation energies of three dichalcogenides were within 0.15 eV of the usual values on a substrate, so that with the narrow gaps their affinities came out 0.4 to 0.6 eV too large, while wide-gap BN's ionisation energy was 1.5 eV too small. Those tests were all without HSE06."}, "notes": ["X lies along the layer's a, and Y along its b.", "The layer's values leave out spin–orbit coupling.", "The shortest contact between the crystal's layers is S–S.", "The layer was relaxed with about 14 Å of vacuum between its images, keeping its symmetry, and wasn't tested for distortions or unstable vibrations. Its cell is converged to about 0.3% by its stress, with any steps made between relaxations in fixed cells.", "The space group and the ground state are the bulk crystal's, as are the sizes of the errors in the later notes, though their warnings about the method hold for the layer too.", "The remaining notes are on the crystal's structure and ground state.", "The gap in r²SCAN+rVV10 is typically 20 to 30% too narrow, by our tests."], "caution": "Some of these results are doubtful; see the notes after them.", "values": {"exfoliation_energy_meV_per_Å2": 12.2, "exfoliation_energy_meV_per_atom": 58, "exfoliation_energy_from_a_better_stacking_meV_per_Å2": 12.8, "layer_band_gap_eV": 2.73, "layer_gap_is_direct": false, "layer_least_direct_gap_eV": 2.85, "layer_valence_top_at": "a point 0.9 of the way from Γ to Y", "layer_conduction_bottom_at": "Γ", "layer_band_gap_hse06_eV": 3.45, "layer_ionisation_energy_eV": 6.31, "layer_electron_affinity_eV": 3.58, "layer_magnetic_order": "none", "layer_thickness_between_outermost_nuclei_Å": 2.4, "layer_strain_when_freed_percent": {"least": -0.5, "greatest": 2.0}, "layer_spacing_in_the_crystal_Å": 5.22, "shortest_contact_between_layers_Å": 3.61}, "structure": {"free_layer": {"layer_group_in_its_standard_setting": "pm2_1n", "cell": {"a": 4.519, "b": 10.643, "gamma": 90.0}, "columns": ["element", "x", "y", "height_Å"], "atoms": [["P", 0.1294, 0.1462, -0.629], ["P", 0.1294, 0.8538, -0.629], ["P", 0.6293, 0.3538, 0.629], ["P", 0.6293, 0.6462, 0.629], ["S", 0.8135, 0.2835, -1.198], ["S", 0.8135, 0.7165, -1.198], ["S", 0.3721, 0.5, -0.276], ["S", 0.8721, 0.0, 0.276], ["S", 0.3135, 0.2165, 1.198], ["S", 0.3135, 0.7835, 1.198]], "relaxed_in": "r²SCAN+rVV10"}, "bulk_crystal": {"cell": {"a": 10.699, "b": 5.223, "c": 4.431}, "sites": [["P", "4b", 0.1432, 0.111, 0], ["S", "2a", 0, 0.9267, 0.2609], ["S", "4b", 0.2206, 0.7659, 0.8168]], "relaxed_in": "r²SCAN+rVV10", "starting_structure": "a calculated one from the Alexandria database"}}, "ground_state": {"method": "r²SCAN+rVV10", "program": "dft", "energy_above_hull_meV_per_atom": 43, "magnetic_order": "none"}, "notes_on_the_results": {"notes": ["By an estimate from runs of rigid layers, the crystal would gain 0.6 meV/Å² by sliding its layers to another stacking.", "Where the edges lie is less sure than the gap, since other valleys may come close.", "In HSE06, by the DFT code, at the same positions and without spin–orbit coupling, the layer's gap is 3.45 eV, indirect by 0.13 eV. The crystal's gap in HSE06 is 3.20 eV.", "The remaining notes are on the crystal's structure and ground state.", "Another structure of this formula, one from the Materials Project in space group P2_1/c, made of separate P₄S₆ molecules, lies 33 meV per atom below the crystal."]}, "run_times": {"this_property": ["r²SCAN+rVV10 single point, 7 runs (10 atoms): from 8 s to 13 s (both of those: 90 k-points) on 4 vCPUs (AMD EPYC), summing to 79 s.", "r²SCAN+rVV10 relaxation in a fixed cell, 4 runs (10 atoms, 15 k-points, cell with vacuum): from 20 s (5 steps) to 26 s (6 steps) on 4 vCPUs (AMD EPYC), summing to 98 s.", "r²SCAN+rVV10 single point with band energies, 2 runs (10 atoms, 15 k-points, cell with vacuum): 12 s (bands at 37 k-points) and 13 s (bands at 47 k-points) on 16 vCPUs (AMD EPYC).", "r²SCAN+rVV10 single point with band energies (10 atoms, 15 k-points, bands at 14 k-points, cell with vacuum): 22 s on 4 vCPUs (AMD EPYC).", "HSE06 single point with band energies (10 atoms, 12 k-points, bands at 4 k-points): 23 s on 32 vCPUs (AMD EPYC).", "HSE06 single point with band energies (10 atoms, 75 k-points, bands at 5 k-points): 19 s on 16 vCPUs (AMD EPYC).", "Together these used 37 vCPU-minutes."]}}